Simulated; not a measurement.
{"formula": "YNbN2", "space_group": "P6_3/mmc", "property": "band gap under pressure", "method": {"name": "r²SCAN, from cells of slightly less and more volume with the shape and atoms relaxed, at 0 K", "program": "dft", "known_error": "In our tests of r²SCAN on nine mostly stiff crystals without moments, the gap's dE/d ln V was on average 1.0 eV from the measured one and its dE/dP 7 meV per GPa, though a soft crystal's error per GPa can be many times that."}, "caution": "The crystal's structure or ground state is in some doubt; see the notes after the results.", "structure": {"cell": {"a": 3.188, "c": 11.062}, "sites": [["Y", "2a", 0, 0, 0], ["Nb", "2c", "1/3", "2/3", 0.25], ["N", "4f", "1/3", "2/3", 0.632]], "relaxed_in": "r²SCAN", "starting_structure": "a calculated one, made by putting other elements into a structure from the Materials Project or the Crystallography Open Database and relaxing it with the learned potential PET-OMat"}, "values": {"gap_slope_with_pressure_meV_per_GPa": null, "gap_slope_with_log_volume_eV": null, "least_direct_gap_slope_with_log_volume_eV": null, "hydrostatic_bulk_modulus_GPa": 245}, "ground_state": {"method": "r²SCAN", "program": "dft", "energy_above_hull_meV_per_atom": 0, "band_gap_eV": 0.07, "magnetic_order": "none"}, "notes_on_the_results": {"notes": ["With 1% less and more volume (steps of 0.01 in ln V), and the shape and atoms relaxed, the pressure changes by +2.51 and −2.40 GPa, which is a bulk modulus of 245 GPa. Each 1% of volume changes a by 0.35% and c by 0.30%.", "The r²SCAN gap falls under 0.05 eV, which counts as none, when squeezed, so no slope is given. From the squeezed cell to the stretched one, the conduction bands begin 0.044, 0.069 and 0.093 eV above the top of the valence bands.", "The remaining notes are on the crystal's structure and ground state.", "In r²SCAN, a gap as narrow as this crystal's is often half the real one, or less."]}, "run_times": {"this_property": ["r²SCAN relaxation in a fixed cell, 5 runs (8 atoms, 1,280 k-points): from 6 s (2 steps) to 8 s (1 step) on 16 vCPUs (AMD EPYC), summing to 37 s.", "r²SCAN single point with band energies, 3 runs (8 atoms, 576 k-points, bands at 204 k-points): 22 to 23 s each on 4 vCPUs (AMD EPYC), summing to 67 s.", "Together these used 14 vCPU-minutes."]}}